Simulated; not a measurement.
{"formula": "ErMoO4Cl", "space_group": "C2/m", "property": "point defect", "of": {"defect": "Mo on Er's site"}, "method": {"name": "r²SCAN supercell at one k-point, searched from several starting structures in PBEsol, corrected for its size, and set against HSE06's band edges", "program": "VASP 6.6.1, with our DFT code for the band edges and the permittivity, and pydefect 0.10.1 for the correction"}, "notes": ["Charges from +3 to −3 were calculated, in a supercell of 56 atoms whose images lie 9.9 Å apart. There, at one mean-value k-point, away from Γ, VASP relaxed 29 defect structures with PBEsol, and then, with r²SCAN, the best at each charge that the defect held. A relaxation stops, often at its first step in the second functional, once it is predicted to gain under 4 meV more in the first or 8 meV in the second, and that gain is counted. One that runs out of steps may have up to 50 meV left. The size correction (after Kumagai and Oba) uses a static permittivity of 8.2 to 10.2 by axis.", "Aligned by the mean electrostatic potential, HSE06's valence-band top lies 0.51 eV below r²SCAN's, and its conduction-band bottom 0.34 eV above r²SCAN's, whose gap is 2.91 eV with the supercell's settings. The 4f electrons of Er are held in the core, so any band edge, level or trapping that they would bring is left out. Unless it is said below, a deep level stays put while those edges move, so its depth changes by that edge's shift.", "Where Mo has a partly filled d or f shell, its levels are less sure, since r²SCAN misplaces such a shell.", "The remaining notes are on the crystal's structure and ground state.", "Er is calculated as trivalent, with its 4f electrons held in the core, so their moment and levels are left out. Its PAW file is pslibrary's, regenerated with an added f projector that was set by agreement with VASP.", "The gap in r²SCAN is usually too narrow, but the 4f levels that are left out, above all Pr's and Tb's, can really lie inside a wide gap, and make the real one narrower still."], "caution": "Some of these results are doubtful; see the notes after them.", "structure": {"cell": {"a": 10.157, "b": 7.162, "c": 6.785, "beta": 107.41}, "sites": [["Er", "4i", 0.2229, 0, 0.1105], ["Mo", "4i", 0.3626, 0, 0.7314], ["O", "4i", 0.2954, 0, 0.4636], ["O", "4i", 0.4569, 0, 0.1989], ["O", "8j", 0.2006, 0.309, 0.1534], ["Cl", "4i", 0.0093, 0, 0.7645]], "relaxed_in": "r²SCAN", "starting_structure": "a calculated one from the Materials Project"}, "values": {"host_band_gap_eV": 3.76, "stable_charges": [3, 2, 1, 0], "transition_levels": [{"charges": "+3/+2", "above_valence_band_eV": 0.58, "below_conduction_band_eV": 3.17}, {"charges": "+2/+1", "above_valence_band_eV": 1.2, "below_conduction_band_eV": 2.56}, {"charges": "+1/0", "above_valence_band_eV": 1.78, "below_conduction_band_eV": 1.97}], "formation_energy_with_fermi_level_at_valence_band_top_eV": {"+3": -2.2, "+2": -1.61, "+1": -0.41, "0": 1.37, "-1": 5.33, "-3": 13.56}, "formation_energy_with_fermi_level_in_mid_gap_eV": 1.37, "growth_for_these_energies": {"favours_the_defect": "most", "chemical_potentials_from_elements_at_0_K_eV": {"Mo": -1.52, "Er": -6.94}, "in_equilibrium_with": ["Cl₂ gas at 1000 K and 1 bar", "solid MoO₂ from the Materials Project"]}, "opposite_growth": {"chemical_potentials_from_elements_at_0_K_eV": {"Mo": -3.04, "Er": -7.39}, "in_equilibrium_with": ["Cl₂ gas at 1000 K and 1 bar", "solid Er₂MoO₆ from the Materials Project"], "adds_to_formation_energy_eV": 1.07}, "unpaired_electrons_outside_4f_shells": {"+3": 0, "+2": 1, "+1": 2, "0": 3}, "capture_of_a_carrier": {"charge_before": 1, "captures": "electron", "zero_phonon_line_eV": 1.97, "relaxation_energy_eV": 0.6, "mean_phonon_energy_meV": 81, "huang_rhys_factor": 7.4, "classical_barrier_to_nonradiative_capture_eV": 0.79, "emission_peak_if_radiative_eV": 1.37, "emission_width_at_300_K_eV": 0.54}}, "ground_state": {"method": "r²SCAN", "program": "our DFT code", "energy_above_hull_meV_per_atom": 0, "magnetic_order_without_4f_moments": "none"}, "notes_on_the_results": {"notes": ["No negative state was found to be stable in the gap (though the crossing (0/−1) lies only 0.20 eV inside the conduction band).", "At a charge of +3, it has 4 O at 1.78 to 1.93 Å and 2 Cl at 2.37 to 2.53 Å, where Er had 6 O at 2.25 to 2.55 Å and 2 Cl at 2.68 to 2.74 Å (of which 2 O are now 3.21 to 3.28 Å away), and lies 0.4 Å off the site, and one Cl atom has moved 0.8 Å towards the defect's site. At a charge of +2, with one unpaired electron and 79% of the atoms' spin on one Mo, it has 4 O at 1.79 to 2.00 Å and 2 Cl at 2.41 to 2.53 Å, where Er had 6 O at 2.25 to 2.55 Å and 2 Cl at 2.68 to 2.74 Å (of which 2 O are now 3.09 to 3.19 Å away), and lies 0.4 Å off the site, and one Cl atom has moved 0.9 Å towards the defect's site. At a charge of +1, with two unpaired electrons and 85% of the atoms' spin on one Mo, it has 4 O at 1.98 to 2.14 Å and 2 Cl at 2.44 Å, where Er had 6 O at 2.25 to 2.55 Å and 2 Cl at 2.68 to 2.74 Å (of which 2 O are now 3.23 Å away), and lies 0.4 Å off the site. At a charge of 0, with three unpaired electrons and 82% of the atoms' spin on one Mo, it has 4 O at 2.01 to 2.18 Å and 2 Cl at 2.47 to 2.53 Å, where Er had 6 O at 2.25 to 2.55 Å and 2 Cl at 2.68 to 2.74 Å (of which 2 O are now 3.20 Å away), and lies 0.4 Å off the site.", "At a charge of +1 the defect can capture an electron from the conduction-band bottom, which frees 1.97 eV. The atoms then move, by 1.5 amu^½ Å in mass-weighted distance, and give 0.60 eV to phonons, so the emission peaks at 1.37 eV. Of that relaxation, 0.29 eV is the correction for the cell's size, mostly for the ions' polarisation beyond it. The motion and its forces are only those within the cell. By the forces that set off that motion, the phonons' mean energy is 81 meV, and so the Huang–Rhys factor is 7.4. That makes the band 0.52 eV wide at half its height in the cold, and 0.54 eV at 300 K. The two states' parabolas cross 0.79 eV up, which is the classical barrier to capture without light. Any error in HSE06's gap passes into these energies. Stiff modes rule the phonons' mean energy, so the Huang–Rhys factor is a lower bound. The electron is taken from its band's edge, though by this method it first traps itself in this crystal, by 0.76 eV, which would lower the zero-phonon line by as much. In our tests in GaN, this method's emission peaks were 0.15 to 0.9 eV too low.", "These numbers aren't settled, and are only for information. With the Fermi level at the valence-band top, the formation energy came out at 9.32 eV at a charge of −2.", "Cl₂ and O₂ are taken as no richer than at 1000 K and 1 bar, and all else is at 0 K. With the Fermi level less than 0.81 eV above the valence-band top its energy is below zero, so it would form until it had pushed the Fermi level back.", "At a charge of −1, where it isn't stable, the last carriers may be the band's own, which only so small a cell holds near the defect. The size correction reaches 1.6 eV, so the energy at a charge of +3 is less sure. By this method, the last hole at a charge of +3 is bound hardly more deeply, if at all, than one that traps itself in the perfect crystal, which gains 0.87 eV with its self-interaction avoided. So it may belong or pass to the host, and that charge may not be stable. Each charge's spin was chosen at a k-point that splits degenerate levels, and in PBEsol unless another came close there, so a higher one may be the true one. Only the nearest neighbours are listed, so longer bonds may be left out. In such a compound of Mo, HSE06's gap may be too wide as well as too narrow, and the levels' depths err with it. The edges' error also passes into the formation energies of charged states, and of those with a shallow or localised carrier."], "on_the_method": {"known_error": "This sort of defect wasn't checked systematically, but donors' levels deeper than 0.1 eV were 0.4 eV from measured ones on average, and anion vacancies' 0.6 eV; formation energies were 0.5 eV off for Schottky and Frenkel pairs, nearly all in halides, and a like calculation of neutral oxygen vacancies was 0.8 eV off."}}, "run_times": {"this_property": ["Our DFT code, r²SCAN single point (14 atoms, 48 k-points): 9 s on 4 vCPUs (AMD EPYC).", "Our DFT code, HSE06 single point with band energies (14 atoms, 48 k-points, bands at 5 k-points): 2.3 min on 16 vCPUs (AMD EPYC).", "Our DFT code, r²SCAN single point with band energies (14 atoms, 84 k-points, bands at 4 k-points): 12 s on 4 vCPUs (AMD EPYC).", "Our DFT code, r²SCAN DFPT Γ-point phonons, permittivity and Born charges with their ground state (14 atoms, 48 k-points): 4.8 min on 16 vCPUs (AMD EPYC).", "pydefect, finite-size charge corrections, 33 runs: 2 to 6 s each on 4 vCPUs, summing to 96 s.", "Its runs, timed or not, include those on the perfect crystal, and any on an element, but not those behind its hull of competing phases."]}}